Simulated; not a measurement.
{"formula": "IrInSb", "space_group": "F-43m", "property": "relaxed structure and formation energy", "method": {"name": "r²SCAN", "program": "our DFT code", "known_error": "On compounds other than oxides and halides in our tests, it missed measured formation enthalpies by 0.06 eV per atom and volumes by 1.6% on average. Its competing phases and elements may have used any of our builds. Put on one zero, their energies agreed within 0.13 meV per atom in nine of ten, but about one magnetic run in fifty ended in another state."}, "notes": ["A learned potential took the relaxation's first steps, and DFT finished it. No distortion of lower symmetry was looked for, except any that an order of spins or orbitals brings, so the crystal may be unstable against one.", "The values with spin–orbit coupling rest on a further run, with no atom moved. All the others leave it out. In our tests on six compounds, our DFT code and VASP differed by 0.01 eV per atom on average in the coupling's effect on the formation energy.", "The hull is built from a list of measured and predicted phases of these elements, in the same method. Most of those were relaxed by a learned potential and then loosely by DFT, which in a few left the potential's cell as it was.", "In our tests the cohesive energies of 22 transition metals missed by 0.4 eV per atom on average, and a compound carries its elements' errors in proportion.", "The states at the Fermi level are averaged over about 0.1 eV.", "The formation energy is relative to fcc Ir, tetragonal In and rhombohedral Sb.", "Our list of phases has no other structure of this formula, so none was compared."], "values": {"formation_energy_eV_per_atom": -0.274, "energy_above_hull_meV_per_atom": 84, "cohesive_energy_eV_per_atom": 4.3, "band_gap_eV": 0.0, "states_at_fermi_level_per_eV_per_atom": 0.44, "unenhanced_sommerfeld_coefficient_mJ_per_K2_per_mol_of_atoms": 1.03, "density_g_per_cm3": 11.02, "volume_Å3_per_atom": 21.54, "magnetic_order": "none", "formation_energy_with_spin_orbit_eV_per_atom": -0.26, "band_gap_with_spin_orbit_eV": 0.0, "states_at_fermi_level_with_spin_orbit_per_eV_per_atom": 0.45, "dimensions_of_bonding": 3, "is_polar": false, "nearest_neighbours_Å": {"Ir–In": 2.76, "Ir–Sb": 2.76}, "neighbours": {"Ir": "4 Sb at 2.76 Å and 4 In at 2.76 Å", "In": "4 Ir at 2.76 Å and 6 Sb at 3.18 Å", "Sb": "4 Ir at 2.76 Å and 6 In at 3.18 Å"}, "lowest_mixture_of_other_formulas": [{"formula": "IrIn2", "space_group": "Fm-3m", "share_of_atoms": 0.5, "formation_energy_eV_per_atom": -0.282, "structure_is_from": "Alexandria"}, {"formula": "IrSb2", "space_group": "P2_1/c", "share_of_atoms": 0.5, "formation_energy_eV_per_atom": -0.434, "structure_is_from": "the Materials Project"}], "energy_above_that_mixture_meV_per_atom": 84}, "structure": {"cell": {"a": 6.37}, "sites": [["Ir", "4a", 0, 0, 0], ["In", "4c", 0.25, 0.25, 0.25], ["Sb", "4d", 0.75, 0.75, 0.75]], "relaxed_in": "r²SCAN", "before_relaxation": {"source": "a calculated one from the Alexandria database", "space_group": "F-43m", "cell": {"a": 6.425}, "sites": [["Ir", "4a", 0, 0, 0], ["In", "4c", 0.25, 0.25, 0.25], ["Sb", "4d", 0.75, 0.75, 0.75]]}}, "notes_on_the_results": {"notes": ["No lower state came from starting with parallel spins."]}, "run_times": {"relaxation_and_ground_state": ["The learned potential PET-MAD, first guess at the structure, which DFT may not use (3 atoms): 10 s on 4 vCPUs (AMD EPYC).", "Our DFT code, r²SCAN single point, 4 runs (3 atoms): from 3 s (5×5×5 k-mesh, spin-polarised) to 5 s (8×8×8 k-mesh, spin-polarised, light settings) on 4 vCPUs (Intel Xeon), summing to 16 s.", "Our DFT code, r²SCAN relaxation, 2 runs (3 atoms, 4 steps): 5 s (8×8×8 k-mesh) and 10 s (15×15×15 k-mesh) on 4 vCPUs (Intel Xeon).", "Our DFT code, r²SCAN single point with band energies (3 atoms, 9×9×9 k-mesh, bands at 132 k-points): 7 s on 4 vCPUs (Intel Xeon).", "Our DFT code, r²SCAN single point with density of states (3 atoms, 13×13×13 k-mesh): 8 s on 4 vCPUs (Intel Xeon).", "Our DFT code, r²SCAN+SOC single point with density of states (3 atoms, 13×13×13 k-mesh): 12 s on 16 vCPUs (AMD EPYC).", "Together these used 6.9 vCPU-minutes."]}}